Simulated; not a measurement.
{"formula": "Sc3Ru3Ge2B", "space_group": "P-62m", "property": "surface energy and work function", "of": {"face": "(1 0 -1 0)", "termination": "Sc, with Ge at 0.25 Å beneath it as cut"}, "method": {"name": "r²SCAN on a slab", "program": "dft", "known_error": "In our r²SCAN tests, work functions were 0.2 eV too low on average and up to 0.7 (37 faces of 16 crystals), and five elements' mean surface energies within 21% of measurement; compounds' are untested."}, "notes": ["The surface stress is rough: in our test on one face of a metal, it went from 0.8 to 1.9 N/m with the mesh and the thickness.", "The cut breaks 17.8 Sc–Ge (2.71 Å), 17.8 Sc–Ru (3.13 Å) and 8.9 Ru–Ge (2.69 Å) bonds per nm², for the two new faces together.", "The slab is bare and stoichiometric. A learned potential (PET-OMat) chose its cut and starting positions, from which r²SCAN relaxed it. A reconstruction may have been missed, and no other thickness was tried."], "values": {"surface_energy_J_per_m2": 1.94, "work_function_eV": 4.01, "tensile_surface_stress_averaged_over_directions_N_per_m": 3.3, "outer_atoms_move_out_from_slab_middle_A": {"Sc": -0.13}}, "structure": {"cell": {"a": 6.869, "c": 3.272}, "sites": [["Sc", "3f", 0.3756, 0, 0], ["Ru", "3g", 0.7645, 0, 0.5], ["Ge", "2d", "1/3", "2/3", 0.5], ["B", "1a", 0, 0, 0]], "relaxed_in": "r²SCAN", "starting_structure": "a guess, made by putting other elements into another crystal's structure, and relaxing or resizing it with learned potentials", "slab": {"atoms": 27, "thickness_A": 17.8, "surface_cell": {"a": 3.27, "b": 6.87, "gamma": 90.0}}}, "ground_state": {"method": "r²SCAN", "program": "dft", "energy_above_hull_meV_per_atom": 0, "magnetic_order": "none"}, "run_times": {"this_property": ["The learned potential PET-OMat, first guess at the structure, which DFT may not use (9 atoms): 8 s on 4 vCPUs (AMD EPYC).", "The learned potential PET-OMat, screening and relaxations of candidate slabs, 3 runs (at most 112 atoms): from 34 s (1 face) to 3.9 min (9 faces) on 16 vCPUs, summing to 5.8 min.", "r²SCAN relaxation in a fixed cell, 4 runs (cell with vacuum): from 59 s (36 atoms, 36 k-points, 5 steps) to 2.0 min (27 atoms, 48 k-points, 5 steps) on 16 vCPUs (Intel Xeon), summing to 5.9 min.", "r²SCAN single point, 4 runs (cell with vacuum): from 50 s (36 atoms, 64 k-points) to 70 s (27 atoms, 85 k-points) on 16 vCPUs (Intel Xeon), summing to 4.1 min.", "r²SCAN single point, 3 runs (9 atoms): from 31 s (1,280 k-points) to 2.2 min (1,615 k-points) on 4 vCPUs (Intel Xeon), summing to 4.7 min.", "Together these used 4.5 vCPU-hours.", "These runs were for 4 cuts of its faces together."]}}